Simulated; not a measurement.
{"formula": "Ba2CdWO6", "space_group": "C2/m", "property": "refractive index and optical absorption", "method": {"name": "r²SCAN by independent particles, moved to HSE06's gap, without excitons, local fields, phonons or spin–orbit coupling", "program": "dft", "known_error": "In our tests on 54 crystals with direct gaps over 1.2 eV, it missed the refractive index measured below the gap by 3% on average, while Abbe numbers were about a quarter too high, and absorption near the edge was often only half the measured."}, "notes": ["If p, d or f levels of W form a band edge, spin–orbit coupling mixes them, which can brighten a weak or forbidden transition, though not one that parity forbids.", "The onsets share the error of HSE06's gap. In our tests on 35 oxides of early transition metals to which it gave over 4 eV, HSE06's gap was always wider than the measured one, mostly an edge of absorption, by 1.0 eV on average.", "Coordinates of k are in the reciprocal axes of the conventional cell.", "The remaining notes are on the crystal's structure and ground state.", "In a wide-gap oxide of Ti, V, Nb, Ta, Mo or W, the gap in r²SCAN is typically 0 to 15% below the measured edge of absorption, by our tests.", "With spin–orbit coupling a gap in r²SCAN is usually too narrow, so it needn't be nearer the real one than the gap without."], "caution": "Some of these results are doubtful; see the notes after them.", "values": {"refractive_index_at_long_wavelengths": 2.09, "electronic_permittivity": 4.39, "refractive_index_at_589_nm": 2.15, "birefringence_at_long_wavelengths": 0.007, "birefringence_at_589_nm": 0.008, "abbe_number": 29, "onset_of_direct_absorption_at_1_per_μm_eV": 4.85, "onset_above_band_gap_eV": 0.23, "onset_of_direct_absorption_at_10_per_μm_eV": 4.94, "direct_absorption_at_589_nm_per_μm": 0, "efficiency_of_an_ideal_solar_cell_0.5_μm_thick_by_direct_absorption_percent": 0.0}, "structure": {"cell": {"a": 10.231, "b": 5.904, "c": 5.933, "beta": 125.37}, "sites": [["Ba", "4i", 0.25, 0, 0.7492], ["Cd", "2a", 0, 0, 0], ["W", "2d", 0, 0.5, 0.5], ["O", "4i", 0.2711, 0, 0.2352], ["O", "8j", 0.0184, 0.2701, 0.2903]], "relaxed_in": "r²SCAN", "starting_structure": "a calculated one, made by putting other elements into a structure from the Materials Project or the Crystallography Open Database and relaxing it with the learned potential PET-OMat"}, "ground_state": {"method": "r²SCAN", "program": "dft", "energy_above_hull_meV_per_atom": 0, "magnetic_order": "none"}, "notes_on_the_results": {"notes": ["Every transition is moved up by 1.04 eV, which makes the least direct gap 4.78 eV, as in HSE06. The band gap in HSE06 is 4.61 eV, and without phonons nothing is absorbed between the two.", "The transition across r²SCAN's least direct gap, at the zone-boundary point k = (1, 0, 0), is forbidden or nearly so: its Kane energy 2|p|²/m is under 0.01 eV. The first transition at that point whose mean Kane energy is 1 eV or more lies 0.79 eV higher.", "The polarisations' onsets lie close together: their spread, from where one reaches 1 per μm to where all do, is 0.04 eV.", "Up to 12 eV, the mean ε₂, smoothed, has peaks of 9.2 at 6.2 eV, 4.3 at 9.0 eV and 4.8 at 10.8 eV.", "Spin–orbit coupling, which is left out, narrows the least direct gap by 0.11 eV, and may move the onsets by as much."]}, "run_times": {"this_property": ["HSE06 single point with band energies (10 atoms, 48 k-points, bands at 4 k-points): 51 s on 16 vCPUs (AMD EPYC).", "r²SCAN single point with independent-particle optics, 2 runs (10 atoms, 5×5×5 k-mesh): 16 s (1 k-point for the optics, 34 empty bands) and 11 min (47 empty bands) on 4 vCPUs.", "Together these used 59 vCPU-minutes."]}}